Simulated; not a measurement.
{"formula": "SrFe2IrO6(O2)", "space_group": "P-1", "property": "magnetic moments under pressure", "method": {"name": "r²SCAN+U (U = 2.5 eV on Fe), from cells of slightly less and more volume with the shape and atoms relaxed, at 0 K", "program": "dft", "known_error": "In our tests of r²SCAN on three strongly magnetic metals, the net moment's fall with pressure was within 12% of the measured one in two of them, but three times too small in YFe₂, and in 29 crystals whose d ln m/d ln V was 1 or more, another meta-GGA found no magnetic order in half, and typically differed by a factor of two in the rest."}, "notes": ["The values leave out spin–orbit coupling.", "The remaining notes are on the crystal's structure and ground state.", "The ground state's two gaps alone don't show whether spin–orbit coupling has inverted the bands.", "The magnetic orders were compared without spin–orbit coupling, which is strong on Ir, and can change which is lowest.", "r²SCAN+U can choose the wrong magnetic order, or give one to a crystal that really has none."], "caution": "Some of these results are doubtful; see the notes after them.", "values": {"log_moment_slope_with_log_volume": null, "hydrostatic_bulk_modulus_GPa": null}, "structure": {"cell": {"a": 4.549, "b": 4.581, "c": 7.093, "alpha": 90.93, "beta": 89.72, "gamma": 91.47}, "sites": [["Sr", "1a", 0, 0, 0], ["Fe", "2i", 0.4819, 0.5149, 0.3008], ["Ir", "1b", 0, 0, 0.5], ["O", "2i", 0.2168, 0.1837, 0.2993], ["O", "2i", 0.1991, 0.2056, 0.7031], ["O", "2i", 0.2846, 0.7001, 0.5069], ["O", "2i", 0.3792, 0.591, 0.0335]], "relaxed_in": "r²SCAN+U (U = 2.5 eV on Fe)", "starting_structure": "a calculated one from the Alexandria database"}, "ground_state": {"method": "r²SCAN+U", "program": "dft", "energy_above_hull_meV_per_atom": 142, "magnetic_order": "antiferromagnetic"}, "notes_on_the_results": {"notes": ["Under pressure the cell's shape doesn't follow smoothly, so the numbers that follow may be far off, and don't count as results. With 2% less and more volume (steps of 0.02 in ln V), and the shape and atoms relaxed, in the same magnetic order, the pressure changes by +2.02 and −2.05 GPa, which is a bulk modulus of 102 GPa. Each 1% of volume changes a by 0.46%, b by 0.04% and c by 0.50%, and the angles too. The integral of the spin density's size, which is 0.88 μB per atom, changes by −0.45% when squeezed and by +0.49% when stretched, so d ln m/d ln V is 0.24.", "The remaining notes are on the crystal's structure and ground state.", "The crystal comes out as a metal with its U, which suits insulators: a U favours moments, and an order of charges or orbitals that would open a gap can be missed."]}, "run_times": {"this_property": ["r²SCAN+U relaxation in a fixed cell, 11 runs (24 atoms, 324 k-points, spin-polarised): from 89 s (2 steps) to 3.9 min (7 steps) on 16 vCPUs (AMD EPYC), summing to 31 min."]}}